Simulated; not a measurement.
{"formula": "Ta5W11", "space_group": "Pm", "property": "electric field gradients and quadrupole couplings", "method": {"name": "r²SCAN", "program": "dft", "known_error": "In our tests on 74 crystals, 83 quadrupole couplings of various elements lay typically 10% from the measured ones, and within 25% four times in five, though small ones can be far off."}, "notes": ["The gradients are for atoms at rest. Vzz is the tensor's principal value of largest size. A coupling is the size of eQVzz/h, for the isotope's tabulated quadrupole moment Q (Stone, IAEA, INDC(NDS)-0833, 2021). A site's number counts its element's sites in the structure's order.", "Spin–orbit coupling is left out, which can move the gradients at and beside Ta and W. In our tests it moved some heavy elements' by next to nothing, and Bi's in Bi₂Se₃ by over half."], "caution": "Some of these results are doubtful; see the notes after them.", "structure": {"cell": {"a": 6.409, "b": 6.396, "c": 6.409, "beta": 90.05}, "sites": [["Ta", "1a", 0, 0, 0], ["Ta", "1a", 0.0006, 0, 0.4942], ["Ta", "1b", 0.4932, 0.5, 0.001], ["Ta", "2c", 0.7455, 0.2514, 0.7461], ["W", "1a", 0.4951, 0, 0.495], ["W", "1a", 0.4949, 0, 0.9997], ["W", "1b", 0.494, 0.5, 0.4952], ["W", "1b", 0.999, 0.5, 0.495], ["W", "1b", 0.9986, 0.5, 0.9997], ["W", "2c", 0.2482, 0.2512, 0.7466], ["W", "2c", 0.2486, 0.2514, 0.2492], ["W", "2c", 0.746, 0.2512, 0.2486]], "relaxed_in": "r²SCAN", "starting_structure": "a calculated one from the Alexandria database"}, "values": {"sites": {"Ta1": {"Vzz_1e21_V_per_m2": -4.75, "asymmetry": 0.66, "Vzz_axis": "at 79° to its shortest bond (to W)", "isotope": "181Ta", "quadrupole_coupling_size_MHz": 364, "highest_NQR_line_MHz": 74.4}, "Ta2": {"Vzz_1e21_V_per_m2": -5.45, "asymmetry": 0.44, "Vzz_axis": "at 74° to its shortest bond (to W)", "isotope": "181Ta", "quadrupole_coupling_size_MHz": 418, "highest_NQR_line_MHz": 87.8}, "Ta3": {"Vzz_1e21_V_per_m2": 4.2, "asymmetry": 0.51, "Vzz_axis": "at 36° to its shortest bond (to W)", "isotope": "181Ta", "quadrupole_coupling_size_MHz": 322, "highest_NQR_line_MHz": 67.2}, "Ta4": {"Vzz_1e21_V_per_m2": -7.44, "asymmetry": 0.88, "Vzz_axis": "at 75° to its shortest bond (to W)", "isotope": "181Ta", "quadrupole_coupling_size_MHz": 570, "highest_NQR_line_MHz": 112}, "W1": {"Vzz_1e21_V_per_m2": -5.04, "asymmetry": 0.12}, "W2": {"Vzz_1e21_V_per_m2": 5.46, "asymmetry": 0.32}, "W3": {"Vzz_1e21_V_per_m2": -4.26, "asymmetry": 0.36}, "W4": {"Vzz_1e21_V_per_m2": -5.03, "asymmetry": 0.83}, "W5": {"Vzz_1e21_V_per_m2": 5.76, "asymmetry": 0.31}, "W6": {"Vzz_1e21_V_per_m2": -6.67, "asymmetry": 0.51}, "W7": {"Vzz_1e21_V_per_m2": 4.33, "asymmetry": 0.39}, "W8": {"Vzz_1e21_V_per_m2": 6.74, "asymmetry": 0.81}}}, "ground_state": {"method": "r²SCAN", "program": "dft", "energy_above_hull_meV_per_atom": 26, "magnetic_order": "none"}, "notes_on_the_results": {"notes": ["At Ta1, a coarser mesh of k-points changes the gradient by 12%.", "At Ta2, a coarser mesh of k-points changes the gradient by 7%.", "At Ta3, a coarser mesh of k-points changes the gradient by 9%.", "By Löwdin's projections, Ta1's d orbitals hold 4.14 electrons, and dxy + dx²−y² − (dxz + dyz)/2 − dz² is +0.02, with z along the axis of Vzz; Ta2's d orbitals hold 4.15 electrons, and dxy + dx²−y² − (dxz + dyz)/2 − dz² is +0.01, with z along the axis of Vzz; Ta4's d orbitals hold 4.14 electrons, and dxy + dx²−y² − (dxz + dyz)/2 − dz² is +0.02, with z along the axis of Vzz. These counts move charge from anions to cations, so they compare only between sites with like neighbours, and to about 0.03 electron. A positive imbalance makes Vzz more positive, but uneven p orbitals, which aren't counted, often outweigh it.", "At W1, W2, W3, W4, W5, W6, W7 and W8, a coarser mesh of k-points may change the gradient by up to a quarter, or by 0.04 × 10²¹ V/m² where it is small.", "We haven't compared a gradient at W1, W2, W3, W4, W5, W6, W7 and W8 with measurement, so the known error doesn't cover it.", "Where the asymmetry is near 1, Vzz's sign and axis say little."]}, "run_times": {"this_property": ["r²SCAN single point with electric field gradients, 2 runs (16 atoms): 15 s (320 k-points) and 64 s (686 k-points) on 16 vCPUs.", "r²SCAN single point (16 atoms, 320 k-points): 59 s on 16 vCPUs (Intel Xeon).", "Together these used 37 vCPU-minutes."]}}